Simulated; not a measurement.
{"formula": "LaFeO3", "space_group": "Pnma", "property": "magnetic ground state among collinear orders", "method": {"name": "r²SCAN+U (U = 2.5 eV on Fe)", "program": "dft", "known_error": "On oxides and halides with a U in our tests, it told rightly whether a magnet has a net moment or is an antiferromagnet in 158 of 184, missed measured ordered moments by 0.3 μB on average, and gave an order to 10 of 11 that really have none."}, "notes": ["The moments are spins alone, and a site's is that within a sphere whose radius is about 0.4 of its atom's shortest bond.", "In our tests on oxides, the gap in r²SCAN with a U missed measured ones by 0.5 eV on average, and was about as often too wide as too narrow."], "caution": "Some of these results are doubtful; see the notes after them.", "structure": {"cell": {"a": 5.588, "b": 7.868, "c": 5.558}, "sites": [["La", "4c", 0.0328, 0.25, 0.4928], ["Fe", "4a", 0, 0, 0], ["O", "4c", 0.4838, 0.25, 0.5768], ["O", "8d", 0.2157, 0.541, 0.7163]], "relaxed_in": "r²SCAN+U (U = 2.5 eV on Fe)", "starting_structure": "a measured one from the Crystallography Open Database"}, "values": {"magnetic_order": "antiferromagnetic", "kind_of_order_is_decided_in_this_method": true, "net_moment_μB_per_formula_unit": 0.0, "site_moments_μB": {"Fe": [3.93, -3.93]}, "list_of_orders": [{"order": "the ground state's order (spins opposed in all of the Fe–Fe pairs at 3.95 Å, none at 5.57 Å and none at 5.59 Å)", "energy_meV_per_magnetic_atom": -232}, {"order": "spins opposed in 5/6 of the Fe–Fe pairs at 3.95 Å, none at 5.57 Å and half at 5.59 Å", "energy_meV_per_magnetic_atom": -199}, {"order": "spins opposed in 2/3 of the Fe–Fe pairs at 3.95 Å, none at 5.57 Å and all at 5.59 Å", "energy_meV_per_magnetic_atom": -163}, {"order": "spins opposed in 2/3 of the Fe–Fe pairs at 3.95 Å, none at 5.57 Å and half at 5.59 Å", "energy_meV_per_magnetic_atom": -162}, {"order": "parallel spins", "energy_meV_per_magnetic_atom": 0}]}, "measured": ["The measured magnetic order is antiferromagnetic, in a G-type pattern (quoted by Timrov et al., arXiv:2004.04142, 2020).", "The measured ordered moment of its Fe atoms is 4.4 μB, at 110 K, by neutron diffraction, on a polycrystal (Capone et al., Physica Status Solidi (B) Basic Research, 2021).", "A real order can be non-collinear, or repeat over a longer distance than any of the few arrangements that are calculated.", "An ordered moment that is measured by neutrons includes the orbital part, and in an antiferromagnet is lowered by zero-point fluctuations of the spins, while a calculated one is the spin within a sphere.", "Measured: saturation moment per atom 0.0088 μB (orthorhombic perovskite, single crystal, in a saturating field, weak ferromagnetic moment of canted antiferromagnet, bulk).", "Measured: saturation moment per atom 0.0088 μB (orthorhombic perovskite, single crystal, in a saturating field, weak ferromagnetic moment of canted antiferromagnet)."], "ground_state": {"method": "r²SCAN+U", "program": "dft", "energy_above_hull_meV_per_atom": 0}, "notes_on_the_results": {"notes": ["By their coarse meshes of k-points, the list's energies can be several meV off.", "Spins are opposed in all of the Fe–Fe pairs at 3.94 Å and in none at 5.57 Å. The spins form alternating (110) layers, 2.3 Å apart. The pairs that O bridges at over 140° are Fe–O–Fe at 3.94 Å (155 to 156°), all opposed.", "This is the lowest state found from 18 collinear starts. The list's distances and energies, per Fe, are from rougher runs with fewer k-points, on the structure relaxed from parallel spins. With the two compared states relaxed and with the full k-points, this state lies 239 meV per Fe below parallel spins. The list leaves out further states, from −161 up."]}}